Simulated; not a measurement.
{"formula": "K2NaAlAs2", "space_group": "Ibam", "property": "orbital make-up of the electronic states", "method": {"name": "r²SCAN+rVV10, with Löwdin's projections of the states", "program": "our DFT code", "known_error": "In our tests on 61 crystals, our DFT code and VASP agreed within 0.05 eV on a centre and 1 point on a share nine times in ten, but another choice of orbitals often changes a share by 10 to 60% of itself, and typically moves a centre by 0.1 eV, or by 0.3 for an early metal's d and 0.7 for a metal's p."}, "notes": ["Our DFT code projects the states on free atoms' orbitals, made orthogonal by Löwdin's method, and our own script averages over energy, so counts and shares are approximate.", "A shell's centre is the mean energy of the middle 80% of its filled states, over all its element's atoms, and its marks are the means around their 10% and 90% points. Its count includes its share of the bonds, so a formally empty shell has one too.", "Energies are from the valence-band top, and states are counted down to −17 eV. A shell may have gaps between its marks, so its centre is a mean and needn't be a level. Weight in a distant band can pull a mark far out, and the centre too.", "The shares of the highest filled and the lowest empty state are means over any states that are degenerate with them. Those within 0.3 eV can differ, since a flatter band nearby can outweigh that state.", "The remaining notes are on the crystal's structure and ground state.", "The gap in r²SCAN+rVV10 is typically 20 to 30% too narrow, by our tests."], "caution": "Some of these results are doubtful; see the notes after them.", "structure": {"cell": {"a": 6.689, "b": 14.841, "c": 6.433}, "sites": [["K", "8j", 0.2356, 0.1752, 0], ["Na", "4a", 0, 0, 0.25], ["Al", "4b", 0.5, 0, 0.25], ["As", "8j", 0.2022, 0.4051, 0]], "relaxed_in": "r²SCAN+rVV10", "starting_structure": "a calculated one from the Materials Project"}, "values": {"filled_shells": {"K 3p": {"electrons_per_atom": 6.0, "centre_eV": -14.59, "lower_mark_eV": -14.7, "upper_mark_eV": -14.5}, "Al 3p": {"electrons_per_atom": 1.9, "centre_eV": null, "lower_mark_eV": null, "upper_mark_eV": -1.2}, "As 4s": {"electrons_per_atom": 1.6, "centre_eV": -9.68, "lower_mark_eV": -10.7, "upper_mark_eV": -6.0}, "As 4p": {"electrons_per_atom": 4.4, "centre_eV": -1.46, "lower_mark_eV": -3.8, "upper_mark_eV": -0.3}}, "shares_within_0.3_eV_of_the_valence_band_top_percent": {"As 4p": 94, "the rest": 5}, "shares_within_0.3_eV_of_the_conduction_band_bottom_percent": {"As 4s": 29, "As 4p": 7, "Al 3p": 1, "the rest": 63}, "shares_of_the_highest_filled_state_percent": {"As 4p": 95, "the rest": 5}, "shares_of_the_lowest_empty_state_percent": {"As 4s": 34, "As 4p": 1, "the rest": 65}}, "ground_state": {"method": "r²SCAN+rVV10", "program": "our DFT code", "energy_above_hull_meV_per_atom": 0, "magnetic_order": "none"}, "notes_on_the_results": {"notes": ["Part of Al 3p lies far down, among the s bands, which pull its lower mark down to −10.0 eV, and can pull its centre too, which comes out at −4.42 eV, so neither is given as a value.", "The highest energy at which K 3p holds most of the states is −14.48 eV, and the next band begins 3.50 eV above that.", "The rest of the states lies in shells that aren't named, such as most elements' outer s, or in no orbital, as between the atoms. At the conduction-band bottom it is so large that the named shells are a poor description. Most metals' empty p shells aren't projected on, so their neighbours' counts and shares take in part of that weight."]}, "run_times": {"this_property": ["Our DFT code, r²SCAN+rVV10 single point with density of states (12 atoms, 5×5×5 k-mesh, 10×10×10 k-mesh for the density of states): 25 s on 16 vCPUs (AMD EPYC)."]}}